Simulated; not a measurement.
{"formula": "AuSc4SeS2", "space_group": "P2/m", "property": "plasma frequency and Fermi velocity", "method": {"name": "r²SCAN", "program": "The DFT code and BoltzTraP2 26.3.1", "known_error": "In our tests on 28 metals, its plasma frequencies missed the measured ones by 13% in the median and were mostly too high, most of all in the magnets Fe and FeSn, at 1.7 and 2.6 times the measured."}, "notes": ["BoltzTraP2 interpolated the bands from 994 irreducible k-points. The sums over the Fermi surface are at 300 K, without spin–orbit coupling. The plasma frequency is Drude's, unscreened. All electrons are taken to have one mean free path λ, which isn't calculated. Correlations that make electrons heavier are left out."], "structure": {"cell": {"a": 6.544, "b": 3.705, "c": 6.704, "beta": 108.24}, "sites": [["Au", "1a", 0, 0, 0], ["Sc", "2m", 0.242, 0, 0.7331], ["Sc", "2n", 0.2546, 0.5, 0.2661], ["Se", "1e", 0.5, 0.5, 0], ["S", "1f", 0, 0.5, 0.5], ["S", "1g", 0.5, 0, 0.5]], "relaxed_in": "r²SCAN", "starting_structure": "a calculated one from the Alexandria database"}, "values": {"plasma_frequency_eV": 3.25, "rms_fermi_velocity_1e5_m_per_s": 3.68, "resistivity_times_mean_free_path_1e-16_ohm_m2": 18.2, "lowest_plasma_frequency_eV": 2.75, "highest_plasma_frequency_eV": 3.6, "resistivity_times_mean_free_path_along_best_axis_1e-16_ohm_m2": 15.1, "resistivity_times_mean_free_path_along_worst_axis_1e-16_ohm_m2": 23.7}, "ground_state": {"method": "r²SCAN", "program": "dft", "energy_above_hull_meV_per_atom": 83, "magnetic_order": "none"}, "notes_on_the_results": {"notes": ["The plasma frequency is 3.60 eV at 20° from the normal to the bc plane, 3.34 along b and 2.75 at 20° from c, with a root mean square of 3.25. On their own k-mesh, these sums have 0.58 states per eV and atom at the Fermi level.", "The resistivity times λ is 15.1 × 10⁻¹⁶ Ω m² at 19° from the normal to the bc plane, 17.8 along b and 23.7 at 19° from c, with a harmonic mean of 18.2."]}, "run_times": {"this_property": ["r²SCAN single point with band energies, 5 runs (8 atoms, 300 k-points): from 6 s (bands at 144 k-points) to 15 s (bands at 320 k-points) on 16 vCPUs, summing to 55 s.", "BoltzTraP2, band interpolation and Boltzmann transport, 3 runs (8 atoms, 5 bands): from 3 s (144 irreducible k-points) to 6 s (994 irreducible k-points) on 4 vCPUs (AMD EPYC), summing to 12 s.", "Together these used 15 vCPU-minutes."]}}